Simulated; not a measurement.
{"formula": "Rh2AuSi", "space_group": "P4/mmm", "property": "optical response and colour of a metal", "method": {"name": "r²SCAN", "program": "dft", "known_error": "In our tests on 21 metals, its reflectance near 633 nm missed the measured one by 4 percentage points in the median, but by 19 to 28 in copper, TiN and AuAl₂, and in an earlier test by 38 in VN."}, "notes": ["The spectrum is that of independent particles, without local fields or spin–orbit coupling. The free electrons' damping isn't calculated, but taken as 0.1 eV. The transitions between bands are smeared by 0.1 eV, and their lifetimes, which would smooth peaks and dips, are left out.", "A reflectance is a flat surface's at normal incidence, and the colour is that of its mirror reflection in daylight. They and ε are means over polarisations. The film is free-standing and has that mean ε, and the sunlight is AM1.5G. The sphere is far smaller than the wavelength, and a value for a range is a mean over photon energy.", "r²SCAN puts the filled d bands of Au too high, so any transitions from them begin too low, in a true metal by some tenths of an eV.", "The lowest plasmon is taken as the first energy at which ε₁ rises through zero with an ε₂ under 2, or under 5 if that zero is sharp. The strongest peak of energy loss can lie far higher. Over 8 eV ε₁ often grazes zero, so the plasmon can be many eV wide, and another zero could have counted. Its energy hasn't been tested against measurement."], "structure": {"cell": {"a": 2.858, "c": 6.933}, "sites": [["Rh", "2g", 0, 0, 0.3001], ["Au", "1c", 0.5, 0.5, 0], ["Si", "1d", 0.5, 0.5, 0.5]], "relaxed_in": "r²SCAN", "starting_structure": "a calculated one from the Alexandria database"}, "values": {"unscreened_plasma_energy_of_free_electrons_eV": 5.63, "least_unscreened_plasma_energy_over_polarisations_eV": 4.42, "polarisation_of_plasmon_and_onset": "across c", "lowest_plasmon_eV": 18.65, "interband_onset_eV": null, "reflectance_percent": {"450 nm": 55, "550 nm": 58, "633 nm": 57, "650 nm": 56}, "permittivity_at_633_nm": {"ε1": -0.45, "ε2": 22}, "interband_ε2": {"0.5 eV": 38, "0.75 eV": 27, "1 eV": 22, "1.25 eV": 24, "1.5 eV": 26, "2 eV": 22, "3 eV": 10, "5 eV": 7.1}, "plasmonic_quality_−ε1/ε2_at_633_nm": 0.02, "colour_CIELAB": {"L*": 80, "a*": -1, "b*": 2, "C*": 3}, "sunlight_absorbed_by_an_opaque_piece_percent": 39, "daylight_through_a_10_nm_film_percent": 21, "width_of_hyperbolic_range_eV": 0.0, "absorption_of_a_small_sphere_in_water_um2_per_um3": {"400 to 700 nm": 16, "700 to 1350 nm": 5.4}, "mean_interband_ε2_from_800_to_2500_nm": 26}, "ground_state": {"method": "r²SCAN", "program": "dft", "energy_above_hull_meV_per_atom": 54, "magnetic_order": "none"}, "notes_on_the_results": {"notes": ["The free electrons' plasma energy is 5.63 eV (6.1 across c and 4.4 along c). The plasmon is given for light polarised across c, where the crystal conducts best. That polarisation's ε₁ first rises through zero at 1.77 eV, but with an ε₂ of 21 that is too damped to count as a plasmon. The lowest zero that is sharp, or has little loss, is the plasmon at 18.65 eV.", "For light polarised across c, the ε₂ of the transitions between bands is already over 1 at 0.3 eV, the lowest energy that is looked at, so no onset is given. A clear window, in which it stays under 1 just above the plasmon, is looked for only where the plasmon lies under 5 eV.", "At 633 nm, by axis, ε is 2.8 + 24i across c and −7.0 + 17i along c. Depending on the polarisation, it reflects 55% across c and 61% along c, a contrast of 6 points.", "The absorption of a small sphere of it in water has no strong, clear peak between 0.5 and 5 eV, but rises to 56 μm² per μm³ by 5 eV. The sphere's plasmon needs ε₁ near −3.5 and a small ε₂.", "From 2.67 eV to 4.33 eV, ε₁ is negative for one polarisation and positive for another, and that is the widest of several such stretches. But to count as hyperbolic it has to be larger in size than ε₂ in both, and no such range is 0.05 eV wide. Within that stretch it comes nearest at 3.20 eV, where ε is −4.3 + 9.5i across c and 2.9 + 9.8i along c."]}, "run_times": {"this_property": ["r²SCAN single point with independent-particle optics (4 atoms, 1,024 k-points, 59 bands, k·p interpolation between the k-points): 58 s on 4 vCPUs (Intel Xeon)."]}}